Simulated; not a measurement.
{"formula": "CoCr2O4", "space_group": "Fd-3m", "property": "relaxed structure and ground state", "method": {"name": "LAK", "program": "VASP 6.6.1", "in_general": "The crystal is relaxed with density functional theory in VASP, a plane-wave PAW code, using LAK, a meta-GGA functional, with spin. DFT starts from a learned potential's guess (PET-MAD or PET-OMat) where that lies near the starting structure, and from the starting structure too where the guess goes far. A few collinear magnetic orders are tried wherever a moment survives, and the relaxation keeps the starting symmetry unless such an order lowers it. All this is at 0 K, for perfectly ordered crystals, without zero-point energy, spin–orbit coupling, a Hubbard U or long-range dispersion forces. VASP gives the energies, forces and stresses, and our own optimiser moves the atoms and the cell, with the stress corrected for the finite cutoff."}, "structure": {"origin_choice": 2, "cell": {"a": 8.409}, "sites": [["Co", "8a", 0.125, 0.125, 0.125], ["Cr", "16d", 0.5, 0.5, 0.5], ["O", "32e", 0.2618, 0.2618, 0.2618]], "relaxed_in": "LAK", "starting_structure": "a measured one from the Crystallography Open Database", "before_relaxation": {"space_group": "Fd-3m", "origin_choice": 2, "cell": {"a": 8.335}, "sites": [["Co", "8a", 0.125, 0.125, 0.125], ["Cr", "16d", 0.5, 0.5, 0.5], ["O", "32e", 0.261, 0.261, 0.261]]}}, "values": {"volume_Å3_per_atom": 10.62, "density_g_per_cm3": 5.07, "formation_energy_eV_per_atom": -2.266, "band_gap_eV": 1.87, "least_direct_gap_eV": 1.87, "magnetic_order": "ferrimagnetic", "net_spin_moment_μB_per_formula_unit": 3.0, "largest_atomic_spin_moment_μB": 2.47}, "measured": ["Measured at an unlisted temperature: a = 8.335 Å (Polyhedron, 1986; COD 9013147). The relaxed volume is 2.7% larger. In the measured cell, the relaxed fractional coordinates put every atom within 0.02 Å of its measured place."], "notes_on_the_results": {"notes": ["Relaxed CoCr₂O₄: space group Fd-3m, 14 atoms in the primitive cell, 10.62 Å³ per atom, 5.07 g/cm³", "Neighbours: Co has 4 O at 1.99 Å [CoO₄ tetrahedron]. Cr has 6 O at 2.01 Å [CrO₆ octahedron, angles 84 to 96°]. O has 1 Co at 1.99 Å and 3 Cr at 2.01 Å. The shortest Cr–Cr distance is 2.97 Å, Co–Cr 3.49 Å and Co–Co 3.64 Å.", "Formation energy: −2.266 eV per atom, from ferromagnetic fcc Co (space group Fm-3m; LAK puts this form 66 meV per atom lower than hcp Co), antiferromagnetic bcc Cr (space group Im-3m) and O₂ molecules.", "Magnetism: ferrimagnetic, with a net moment of 3.00 μB per formula unit (μ₀M = 0.470 T). Spins are parallel out to 2.97 Å, and opposed in all of the Co–Cr pairs at 3.49 Å and in none of the Co–Co pairs at 3.64 Å. The moments within atomic spheres, whose radii are about 0.4 of each atom's shortest bond and so grow with it, are Co −2.47, Cr 2.47, O −0.03 μB.", "This is the lowest state found from 11 collinear starts. On the structure relaxed from parallel spins, rougher runs with fewer k-points give the states these energies in meV per Co or Cr atom, by the share of pairs that are opposed: this order (none of Cr–Cr at 2.98 Å, all of Co–Cr at 3.50 Å and none of Co–Co at 3.65 Å), −63; half of Cr–Cr at 2.98 Å, 3/4 of Co–Cr at 3.50 Å and none of Co–Co at 3.65 Å, −54; 2/3 of Cr–Cr at 2.98 Å, half of Co–Cr at 3.50 Å and half of Co–Co at 3.65 Å, −41; parallel, 0. With each relaxed and with the full k-points, this state lies 64 meV per Co or Cr atom below parallel spins. The list leaves out further states, from −41 up.", "Band gap (LAK): 1.87 eV, direct, at a point near k = (0.9, 0, 0). Both edges belong to the majority spin. Here k is in the reciprocal axes of the conventional cell."]}, "run_times": {"this_calculation": ["VASP, LAK single point, 14 runs: from 1.8 min (14 atoms, 3×3×3 k-mesh, spin-polarised, light settings) to 21 min (28 atoms, 32 k-points, spin-polarised, light settings) on 4 vCPUs, summing to 73 min.", "VASP, LAK single point (28 atoms, 32 k-points, spin-polarised, light settings): 16 min on 16 vCPUs (AMD EPYC).", "The learned potential PET-OMat, finite-difference Hessian to precondition DFT's relaxation, 2 runs (14 atoms): 5 s each on 4 vCPUs (AMD EPYC).", "VASP, LAK relaxation, 2 runs (14 atoms, 3×3×3 k-mesh, spin-polarised, 3 steps): 10 to 11 min each on 4 vCPUs (AMD EPYC).", "VASP, LAK single point with band energies (14 atoms, 5×5×5 k-mesh, bands at 50 k-points, spin-polarised): 6.8 min on 16 vCPUs (AMD EPYC).", "Together these used 12 vCPU-hours."]}}